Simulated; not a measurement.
{"formula": "Sr3Cu2IrO9", "space_group": "P-3m1", "property": "Bader charges", "method": {"name": "r²SCAN, with Bader's analysis of the density", "program": "our DFT code", "known_error": "In our tests on over 100 crystals, our DFT code's and VASP's mean charges of an element differed by 0.01 e in the median, and by about 0.3 e at most, in perchlorates, where our DFT code's match a calculation with all the electrons."}, "notes": ["A Bader charge is not an oxidation state: in a salt it's usually smaller, and in an alloy it also counts how the atoms share the space.", "Our own script averages the atoms' charges, and gives any maximum of the density on a bond between two like atoms of a non-metal or metalloid to those atoms.", "Electrons between the atoms, as in an electride, count as an atom's unless the density has a maximum there.", "The values leave out spin–orbit coupling.", "The remaining notes are on the crystal's structure and ground state.", "Without a U, r²SCAN can turn an insulating oxide or halide with moments into a metal.", "The magnetic orders were compared without spin–orbit coupling, which is strong on Ir, and can change which is lowest.", "r²SCAN can give a metal moments that are too large, or that the real one lacks, and can choose the wrong order."], "caution": "The crystal's structure or ground state is in some doubt; see the notes after the results.", "structure": {"cell": {"a": 5.489, "c": 6.781}, "sites": [["Sr", "1a", 0, 0, 0], ["Sr", "2d", "1/3", "2/3", 0.3208], ["Cu", "2d", "1/3", "2/3", 0.8437], ["Ir", "1b", 0, 0, 0.5], ["O", "3e", 0.5, 0, 0], ["O", "6i", 0.165, 0.835, 0.6628]], "relaxed_in": "r²SCAN", "starting_structure": "a calculated one from the Alexandria database"}, "values": {"mean_charges_e": {"Sr": 1.64, "Cu": 1.45, "Ir": 2.24, "O": -1.12}, "mean_basin_volumes_Å3": {"Sr": 15.5, "Cu": 7.3, "Ir": 10.1, "O": 11.8}}, "ground_state": {"method": "r²SCAN", "program": "our DFT code", "energy_above_hull_meV_per_atom": 52, "magnetic_order": "antiferromagnetic", "kind_of_order_is_decided_in_this_method": false}, "notes_on_the_results": {"notes": ["The remaining notes are on the crystal's structure and ground state.", "The magnetic order is undecided, since the lowest states are too close to rank with confidence."]}, "run_times": {"this_property": ["Our DFT code, r²SCAN single point with Bader charges (30 atoms, 243 k-points, spin-polarised): 21 s on 16 vCPUs (AMD EPYC)."]}}